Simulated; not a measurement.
{"formula": "HoCuS2", "space_group": "Pnma", "property": "point defect", "of": {"defect": "F on S's site", "site": ["S", "4c", 0.2965, 0.25, 0.258]}, "method": {"name": "HSE06 supercell at one k-point, with the atoms held where r²SCAN left them after a search in PBEsol, and corrected for its size", "program": "VASP 6.6.1, with our DFT code for the band gap and the permittivities, and pydefect 0.10.1 for the correction"}, "notes": ["Charges from +1 to −1 were calculated, in a supercell of 64 atoms whose images lie 10.0 Å apart. There, at one mean-value k-point, away from Γ, VASP relaxed twelve defect structures with PBEsol, and then, with r²SCAN, the best at each charge that the defect held. A relaxation stops, often at its first step in the second functional, once it is predicted to gain under 4 meV more in the first or 8 meV in the second, and that gain is counted. One that runs out of steps may have up to 50 meV left. The size correction (after Kumagai and Oba) uses a static permittivity of 13.4 to 16.3 by axis. Of two sites it is on the one that is lowest at a charge of +1, by 0.39 eV in PBEsol. Its other charges were started only there, and on another site its levels may differ.", "Only the nearest neighbours are listed, so longer bonds may be left out.", "The remaining notes are on the crystal's structure and ground state.", "Ho is calculated as trivalent, with its 4f electrons held in the core, so their moment and levels are left out. Its PAW file is pslibrary's, regenerated with an added f projector that was set by agreement with VASP.", "r²SCAN puts Cu's and Ag's filled d levels too high, so such a compound's gap is typically 0.6 to 1.1 eV too narrow, and can close."], "caution": "Some of these results are doubtful; see the notes after them.", "structure": {"cell": {"a": 13.345, "b": 3.925, "c": 6.225}, "sites": [["Ho", "4c", 0.1342, 0.25, 0.0009], ["Cu", "4c", 0.4562, 0.25, 0.1225], ["S", "4c", 0.2965, 0.25, 0.258], ["S", "4c", 0.4606, 0.25, 0.7452]], "relaxed_in": "r²SCAN", "starting_structure": "a measured one from the Crystallography Open Database"}, "values": {"host_band_gap_eV": 2.63, "stable_charges": [1, -1], "transition_levels": [{"charges": "+1/-1", "above_valence_band_eV": 2.35, "below_conduction_band_eV": 0.28}]}, "ground_state": {"method": "r²SCAN", "program": "our DFT code", "energy_above_hull_meV_per_atom": 0, "magnetic_order_without_4f_moments": "none"}, "notes_on_the_results": {"notes": ["VASP then ran HSE06 on three of the defect's structures and on the perfect cell, with the atoms held. Those are the states that were stable in r²SCAN or might become so, and the hybrid hasn't tested any other charge. The valence-band top is the perfect cell's highest level, moved by r²SCAN's step from its k-point to the true top, and the gap of 2.6 eV is HSE06's by our DFT code. The 4f electrons of Ho are held in the core, so any band edge, level or trapping that they would bring is left out.", "As the Fermi level rises through the gap, the defect's charge goes from +1 to −1. (+1/−1) lies 2.35 eV above the valence-band top and 0.28 eV below the conduction-band bottom. It takes more than one electron at once (negative U), and there the charge 0 lies 0.19 eV higher.", "Counting from the valence-band top, the study from r²SCAN's energies, in the same gap, has (+1/−1) at 2.31 eV.", "At a charge of +1, it has 2 Ho at 2.21 Å, where S had 1 Cu at 2.29 Å and 3 Ho at 2.64 to 2.69 Å (of which 1 Ho is now 3.42 Å away and 1 Cu is now 3.09 Å away), and lies 0.6 Å off the site, and one Cu atom has moved 0.8 Å away from the defect's site. At a charge of −1, it has 2 Ho at 2.15 to 2.21 Å, where S had 1 Cu at 2.29 Å and 3 Ho at 2.64 to 2.69 Å (of which 1 Ho is now 3.45 Å away and 1 Cu is now 3.12 Å away), and lies 1.1 Å off the site.", "HSE06 often makes so wide a gap too narrow, by a few tenths of an eV or, in the widest, by over 2 eV, so levels may lie further from one edge or both than is given, and one just inside the true gap may be missed."], "on_the_method": {"known_error": "Twenty donors' levels were 0.13 eV from measured ones on average, but the eight deeper than 0.1 eV were 0.3 off and the worst 1.2."}}, "run_times": {"this_property": ["Our DFT code, r²SCAN single point (16 atoms, 30 k-points): 13 s on 4 vCPUs (AMD EPYC).", "Our DFT code, HSE06 single point with band energies (16 atoms, 30 k-points, bands at 4 k-points): 3.0 min on 16 vCPUs (AMD EPYC).", "Our DFT code, r²SCAN single point with band energies (16 atoms, 64 k-points, bands at 4 k-points): 20 s on 4 vCPUs (AMD EPYC).", "Our DFT code, r²SCAN DFPT Γ-point phonons, permittivity and Born charges with their ground state (16 atoms, 48 k-points, 384-point k-mesh for the field's response in a reduced basis): 8.2 min on 16 vCPUs (AMD EPYC).", "pydefect, finite-size charge corrections, 20 runs: 2 to 3 s each on 4 vCPUs (AMD EPYC), summing to 48 s.", "Its runs, timed or not, include those on the perfect crystal, and the semilocal search for the defect's structures."]}}